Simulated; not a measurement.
{"series": "on several surfaces: AlCl₃ monomer binds at X–H and loses Cl as HCl", "what_changes": "the surface", "about": "These values are gathered from the members' own records, and the series may have further members that aren't given here. A pair of members is compared in the methods that have both. The methods disagree on it if two put it in opposite orders, each by more than any stated margin, and it's otherwise too close to tell if one is within that margin. Signs are counted likewise. A percentage is null where the mean size is within the margin. Agreement between methods doesn't show that they're right.", "quantities": [{"quantity": "the barrier from the lowest earlier minimum on the surface to the saddle, in eV", "methods_and_checks": [{"for": ["Si(100)-(2×1), with one NH₂ and one H on each dimer, and every NH₂ on the same side of the row", "Si(100)-(2×1), with one OH and one H on each dimer, and every OH on the same side of the row"], "about": "Plane-wave PAW DFT on slabs in VASP 6.6.1, with no zero-point terms. A learned potential proposed the structures, r²SCAN+rVV10 converged them, and any other method is a single point on those. This sort of step missed our check against measurements. Against 4 measured apparent activation energies, of silanes with silica's OH and of water with Al–CH₃, with zero-point terms added, r²SCAN+rVV10 was off by 0.27 eV on average (31% of their mean size), and too low in 2. On the same structures the error was 0.26 eV (30%) in HSE06-D3(BJ), 0.28 eV (33%) in rev-vdW-DF2, 0.48 eV (56%) in RPBE. Of 5 differences over 0.3 eV between those cases, r²SCAN+rVV10 had the right sign in 3, and was off by 0.45 eV (55%) on average. One reference was measured in supercritical CO₂, and one is our slope through two measured rates. No barrier of a metal precursor, or on a nitride, was checked. As a rough test of energies, one molecule's ligand exchanges in r²SCAN+rVV10 released this share of a whole cycle's measured heat, which includes the film's condensation: 72% for Al₂O₃. These checks, and any counts of repeated searches, are from calculations in our DFT code, another code. On our DFT code's structures for 81 cases, VASP's barriers and energies differed from that code's by a mean 0.016 eV in r²SCAN+rVV10 (1.4% of their mean size), by 0.009 eV or less in HSE06-D3(BJ) and RPBE (under 1%), and by 0.031 eV in rev-vdW-DF2 (3%). In the 38 quickest of 64 cases that were repeated whole, r²SCAN+rVV10's values differed by a median 0.013 eV (1%). But three of those searches ended with another path or site, and had values up to fourfold, or 1.5 eV, apart. RPBE has no dispersion term, so can put a state that dispersion binds, as it does a large adsorbed molecule, far too high. The methods' agreement is therefore also counted without it. A value “on a cluster” is a hybrid's on the slab, corrected to the named method on a cluster that is cut from it, and so isn't independent of that hybrid's."}, {"for": ["Si(111), with one H on each top Si atom"], "about": "Plane-wave PAW DFT on slabs in VASP 6.6.1, with no zero-point terms. A learned potential proposed the structures, r²SCAN+rVV10 converged them, and any other method is a single point on those. This sort of step hasn't been checked against measurements. Where 17 of our saddles' energies from the gas were set against experiments, mostly for small molecules on silicon and metals, r²SCAN+rVV10 was off by 0.38 eV on average (70% of their mean size), and too low in 16. On the same structures the error was 0.30 eV (55%) in rev-vdW-DF2, 0.28 eV (51%) in RPBE. These checks, and any counts of repeated searches, are from calculations in our DFT code, another code. On our DFT code's structures for 81 cases, VASP's barriers and energies differed from that code's by a mean 0.016 eV in r²SCAN+rVV10 (1.4% of their mean size), by 0.009 eV or less in HSE06-D3(BJ) and RPBE (under 1%), and by 0.031 eV in rev-vdW-DF2 (3%). In the 38 quickest of 64 cases that were repeated whole, r²SCAN+rVV10's values differed by a median 0.013 eV (1%). But three of those searches ended with another path or site, and had values up to fourfold, or 1.5 eV, apart. RPBE has no dispersion term, so can put a state that dispersion binds, as it does a large adsorbed molecule, far too high. The methods' agreement is therefore also counted without it. A value “on a cluster” is a hybrid's on the slab, corrected to the named method on a cluster that is cut from it, and so isn't independent of that hybrid's."}, {"for": ["amorphous InGaZnO₄ with 6.9 OH per nm²", "chlorinated α-Al₂O₃(0001), with 5.1 terminal Cl and 5.1 bridging OH per nm²", "hydroxylated monoclinic HfO₂(-111), with 2.3 terminal OH and 2.3 bridging OH per nm²", "hydroxylated monoclinic HfO₂(-111), with 2.3 terminal OH, 2.3 bridging OH and 2.3 H₂O per nm²", "hydroxylated monoclinic ZrO₂(-111), with 2.3 terminal OH, 2.3 bridging OH and 2.3 H₂O per nm²", "hydroxylated monoclinic ZrO₂(-111), with 4.5 bridging OH per nm²", "hydroxylated α-Al₂O₃(0001), with 5.1 terminal OH and 5.1 bridging OH per nm²"], "about": "Plane-wave PAW DFT on slabs in VASP 6.6.1, with no zero-point terms. A learned potential proposed the structures, r²SCAN+rVV10 converged them, and any other method is a single point on those. This sort of step missed our check against measurements. Against 4 measured apparent activation energies, of silanes with silica's OH and of water with Al–CH₃, with zero-point terms added, r²SCAN+rVV10 was off by 0.27 eV on average (31% of their mean size), and too low in 2. On the same structures the error was 0.26 eV (30%) in HSE06-D3(BJ), 0.28 eV (33%) in rev-vdW-DF2, 0.48 eV (56%) in RPBE. Of 5 differences over 0.3 eV between those cases, r²SCAN+rVV10 had the right sign in 3, and was off by 0.45 eV (55%) on average. One reference was measured in supercritical CO₂, and one is our slope through two measured rates. No barrier of a metal precursor, or on a nitride, was checked. As a rough test of energies, one molecule's ligand exchanges in r²SCAN+rVV10 released this share of a whole cycle's measured heat, which includes the film's condensation: 72% for Al₂O₃. These checks, and any counts of repeated searches, are from calculations in our DFT code, another code. On our DFT code's structures for 81 cases, VASP's barriers and energies differed from that code's by a mean 0.016 eV in r²SCAN+rVV10 (1.4% of their mean size), by 0.009 eV or less in HSE06-D3(BJ) and RPBE (under 1%), and by 0.031 eV in rev-vdW-DF2 (3%). In the 38 quickest of 64 cases that were repeated whole, r²SCAN+rVV10's values differed by a median 0.013 eV (1%). But three of those searches ended with another path or site, and had values up to fourfold, or 1.5 eV, apart. RPBE has no dispersion term, so can put a state that dispersion binds, as it does a large adsorbed molecule, far too high. The methods' agreement is therefore also counted without it."}], "members": [{"member": "Si(100)-(2×1), with one NH₂ and one H on each dimer, and every NH₂ on the same side of the row", "note": "Its own record lists a doubt. Its saddle is very loose, or another motion's.", "r²SCAN+rVV10": 0.96, "CCSD(T) on a cluster": 0.93, "HSE06-D3(BJ)": 0.94, "rev-vdW-DF2": 0.9, "RPBE": 1.07, "ωB97M-V on a cluster": 0.91}, {"member": "Si(100)-(2×1), with one OH and one H on each dimer, and every OH on the same side of the row", "r²SCAN+rVV10": 0.96, "CCSD(T) on a cluster": 1.07, "HSE06-D3(BJ)": 0.98, "rev-vdW-DF2": 0.91, "RPBE": 0.77, "ωB97M-V on a cluster": 1.02}, {"member": "Si(111), with one H on each top Si atom", "r²SCAN+rVV10": 1.54, "CCSD(T) on a cluster": 1.8, "HSE06-D3(BJ)": 1.5, "rev-vdW-DF2": 1.46, "RPBE": 1.61, "ωB97M-V on a cluster": 1.8}, {"member": "amorphous InGaZnO₄ with 6.9 OH per nm²", "note": "Its own record lists a doubt. It lies at whichever site of one amorphous patch its own search chose, so a difference from another member can be that of their sites. Its saddle is very loose, or another motion's.", "r²SCAN+rVV10": 1.0, "HSE06-D3(BJ)": 0.82, "rev-vdW-DF2": 0.76, "RPBE": 0.08}, {"member": "chlorinated α-Al₂O₃(0001), with 5.1 terminal Cl and 5.1 bridging OH per nm²", "note": "Its own record lists a doubt.", "r²SCAN+rVV10": 1.71, "HSE06-D3(BJ)": 1.64, "rev-vdW-DF2": 1.61, "RPBE": 2.53}, {"member": "hydroxylated monoclinic HfO₂(-111), with 2.3 terminal OH and 2.3 bridging OH per nm²", "note": "Only a part of the step has a saddle."}, {"member": "hydroxylated monoclinic HfO₂(-111), with 2.3 terminal OH, 2.3 bridging OH and 2.3 H₂O per nm²", "note": "Its own record lists a doubt.", "r²SCAN+rVV10": 0.72, "HSE06-D3(BJ)": 0.81, "rev-vdW-DF2": 0.65, "RPBE": 0.48}, {"member": "hydroxylated monoclinic ZrO₂(-111), with 2.3 terminal OH, 2.3 bridging OH and 2.3 H₂O per nm²", "note": "Its own record lists a doubt.", "r²SCAN+rVV10": 1.09, "HSE06-D3(BJ)": 1.25, "rev-vdW-DF2": 1.03, "RPBE": 1.07}, {"member": "hydroxylated monoclinic ZrO₂(-111), with 4.5 bridging OH per nm²", "note": "The path rises with no saddle."}, {"member": "hydroxylated α-Al₂O₃(0001), with 5.1 terminal OH and 5.1 bridging OH per nm²", "note": "No saddle was found, and the barrier is unknown."}], "agreement": {"margin": 0.03, "all methods but CCSD(T) on a cluster and RPBE and ωB97M-V on a cluster": {"on_each_member's_sign": {"agree": 7, "disagree": 0}, "on_each_pair's_order": {"agree": 17, "disagree": 2, "too_close_to_tell": 2}}, "all methods": {"on_each_member's_sign": {"agree": 7, "disagree": 0}, "on_each_pair's_order": {"agree": 16, "disagree": 4, "too_close_to_tell": 1}}, "HSE06-D3(BJ) against r²SCAN+rVV10": {"on_each_member's_sign": {"agree": 7, "disagree": 0}, "on_each_pair's_order": {"agree": 17, "disagree": 2, "too_close_to_tell": 2}, "mean_difference": -0.00571, "mean_absolute_difference_as_percent_of_the_mean_size": 7.3, "mean_absolute_difference_in_changes_between_members_as_percent_of_their_mean_size": 32.9}, "rev-vdW-DF2 against r²SCAN+rVV10": {"on_each_member's_sign": {"agree": 7, "disagree": 0}, "on_each_pair's_order": {"agree": 18, "disagree": 2, "too_close_to_tell": 1}, "mean_difference": -0.0943, "mean_absolute_difference_as_percent_of_the_mean_size": 8.3, "mean_absolute_difference_in_changes_between_members_as_percent_of_their_mean_size": 15.7}, "RPBE against r²SCAN+rVV10": {"on_each_member's_sign": {"agree": 7, "disagree": 0}, "on_each_pair's_order": {"agree": 16, "disagree": 3, "too_close_to_tell": 2}, "mean_difference": -0.0529, "mean_absolute_difference_as_percent_of_the_mean_size": 29.7, "mean_absolute_difference_in_changes_between_members_as_percent_of_their_mean_size": 145.1}, "CCSD(T) on a cluster against r²SCAN+rVV10": {"on_each_member's_sign": {"agree": 3, "disagree": 0}, "on_each_pair's_order": {"agree": 2, "disagree": 0, "too_close_to_tell": 1}, "mean_difference": 0.113, "mean_absolute_difference_as_percent_of_the_mean_size": 11.6, "mean_absolute_difference_in_changes_between_members_as_percent_of_their_mean_size": 50.0}, "ωB97M-V on a cluster against r²SCAN+rVV10": {"on_each_member's_sign": {"agree": 3, "disagree": 0}, "on_each_pair's_order": {"agree": 2, "disagree": 0, "too_close_to_tell": 1}, "mean_difference": 0.09, "mean_absolute_difference_as_percent_of_the_mean_size": 10.7, "mean_absolute_difference_in_changes_between_members_as_percent_of_their_mean_size": 53.4}}}, {"quantity": "the largest rise on the whole way from the reactants to the products, any desorption included, in eV", "methods_and_checks": [{"for": ["Si(100)-(2×1), with one NH₂ and one H on each dimer, and every NH₂ on the same side of the row", "Si(100)-(2×1), with one OH and one H on each dimer, and every OH on the same side of the row"], "about": "Plane-wave PAW DFT on slabs in VASP 6.6.1, with no zero-point terms. A learned potential proposed the structures, r²SCAN+rVV10 converged them, and any other method is a single point on those. This sort of step missed our check against measurements. Against 4 measured apparent activation energies, of silanes with silica's OH and of water with Al–CH₃, with zero-point terms added, r²SCAN+rVV10 was off by 0.27 eV on average (31% of their mean size), and too low in 2. On the same structures the error was 0.26 eV (30%) in HSE06-D3(BJ), 0.28 eV (33%) in rev-vdW-DF2, 0.48 eV (56%) in RPBE. Of 5 differences over 0.3 eV between those cases, r²SCAN+rVV10 had the right sign in 3, and was off by 0.45 eV (55%) on average. One reference was measured in supercritical CO₂, and one is our slope through two measured rates. No barrier of a metal precursor, or on a nitride, was checked. As a rough test of energies, one molecule's ligand exchanges in r²SCAN+rVV10 released this share of a whole cycle's measured heat, which includes the film's condensation: 72% for Al₂O₃. These checks, and any counts of repeated searches, are from calculations in our DFT code, another code. On our DFT code's structures for 81 cases, VASP's barriers and energies differed from that code's by a mean 0.016 eV in r²SCAN+rVV10 (1.4% of their mean size), by 0.009 eV or less in HSE06-D3(BJ) and RPBE (under 1%), and by 0.031 eV in rev-vdW-DF2 (3%). In the 38 quickest of 64 cases that were repeated whole, r²SCAN+rVV10's values differed by a median 0.013 eV (1%). But three of those searches ended with another path or site, and had values up to fourfold, or 1.5 eV, apart. RPBE has no dispersion term, so can put a state that dispersion binds, as it does a large adsorbed molecule, far too high. The methods' agreement is therefore also counted without it. A value “on a cluster” is a hybrid's on the slab, corrected to the named method on a cluster that is cut from it, and so isn't independent of that hybrid's."}, {"for": ["Si(111), with one H on each top Si atom"], "about": "Plane-wave PAW DFT on slabs in VASP 6.6.1, with no zero-point terms. A learned potential proposed the structures, r²SCAN+rVV10 converged them, and any other method is a single point on those. This sort of step hasn't been checked against measurements. Where 17 of our saddles' energies from the gas were set against experiments, mostly for small molecules on silicon and metals, r²SCAN+rVV10 was off by 0.38 eV on average (70% of their mean size), and too low in 16. On the same structures the error was 0.30 eV (55%) in rev-vdW-DF2, 0.28 eV (51%) in RPBE. These checks, and any counts of repeated searches, are from calculations in our DFT code, another code. On our DFT code's structures for 81 cases, VASP's barriers and energies differed from that code's by a mean 0.016 eV in r²SCAN+rVV10 (1.4% of their mean size), by 0.009 eV or less in HSE06-D3(BJ) and RPBE (under 1%), and by 0.031 eV in rev-vdW-DF2 (3%). In the 38 quickest of 64 cases that were repeated whole, r²SCAN+rVV10's values differed by a median 0.013 eV (1%). But three of those searches ended with another path or site, and had values up to fourfold, or 1.5 eV, apart. RPBE has no dispersion term, so can put a state that dispersion binds, as it does a large adsorbed molecule, far too high. The methods' agreement is therefore also counted without it. A value “on a cluster” is a hybrid's on the slab, corrected to the named method on a cluster that is cut from it, and so isn't independent of that hybrid's."}, {"for": ["amorphous InGaZnO₄ with 6.9 OH per nm²", "chlorinated α-Al₂O₃(0001), with 5.1 terminal Cl and 5.1 bridging OH per nm²", "hydroxylated monoclinic HfO₂(-111), with 2.3 terminal OH and 2.3 bridging OH per nm²", "hydroxylated monoclinic HfO₂(-111), with 2.3 terminal OH, 2.3 bridging OH and 2.3 H₂O per nm²", "hydroxylated monoclinic ZrO₂(-111), with 2.3 terminal OH, 2.3 bridging OH and 2.3 H₂O per nm²", "hydroxylated monoclinic ZrO₂(-111), with 4.5 bridging OH per nm²", "hydroxylated α-Al₂O₃(0001), with 5.1 terminal OH and 5.1 bridging OH per nm²"], "about": "Plane-wave PAW DFT on slabs in VASP 6.6.1, with no zero-point terms. A learned potential proposed the structures, r²SCAN+rVV10 converged them, and any other method is a single point on those. This sort of step missed our check against measurements. Against 4 measured apparent activation energies, of silanes with silica's OH and of water with Al–CH₃, with zero-point terms added, r²SCAN+rVV10 was off by 0.27 eV on average (31% of their mean size), and too low in 2. On the same structures the error was 0.26 eV (30%) in HSE06-D3(BJ), 0.28 eV (33%) in rev-vdW-DF2, 0.48 eV (56%) in RPBE. Of 5 differences over 0.3 eV between those cases, r²SCAN+rVV10 had the right sign in 3, and was off by 0.45 eV (55%) on average. One reference was measured in supercritical CO₂, and one is our slope through two measured rates. No barrier of a metal precursor, or on a nitride, was checked. As a rough test of energies, one molecule's ligand exchanges in r²SCAN+rVV10 released this share of a whole cycle's measured heat, which includes the film's condensation: 72% for Al₂O₃. These checks, and any counts of repeated searches, are from calculations in our DFT code, another code. On our DFT code's structures for 81 cases, VASP's barriers and energies differed from that code's by a mean 0.016 eV in r²SCAN+rVV10 (1.4% of their mean size), by 0.009 eV or less in HSE06-D3(BJ) and RPBE (under 1%), and by 0.031 eV in rev-vdW-DF2 (3%). In the 38 quickest of 64 cases that were repeated whole, r²SCAN+rVV10's values differed by a median 0.013 eV (1%). But three of those searches ended with another path or site, and had values up to fourfold, or 1.5 eV, apart. RPBE has no dispersion term, so can put a state that dispersion binds, as it does a large adsorbed molecule, far too high. The methods' agreement is therefore also counted without it."}], "members": [{"member": "Si(100)-(2×1), with one NH₂ and one H on each dimer, and every NH₂ on the same side of the row", "note": "Its own record lists a doubt.", "r²SCAN+rVV10": 1.33, "CCSD(T) on a cluster": 1.24, "HSE06-D3(BJ)": 1.32, "rev-vdW-DF2": 1.25, "RPBE": 1.07, "ωB97M-V on a cluster": 1.26}, {"member": "Si(100)-(2×1), with one OH and one H on each dimer, and every OH on the same side of the row", "r²SCAN+rVV10": 0.96, "CCSD(T) on a cluster": 1.07, "HSE06-D3(BJ)": 0.98, "rev-vdW-DF2": 0.91, "RPBE": 0.77, "ωB97M-V on a cluster": 1.02}, {"member": "Si(111), with one H on each top Si atom", "r²SCAN+rVV10": 1.63, "CCSD(T) on a cluster": 1.8, "HSE06-D3(BJ)": 1.51, "rev-vdW-DF2": 1.49, "RPBE": 1.63, "ωB97M-V on a cluster": 1.8}, {"member": "amorphous InGaZnO₄ with 6.9 OH per nm²", "note": "Its own record lists a doubt. It lies at whichever site of one amorphous patch its own search chose, so a difference from another member can be that of their sites.", "r²SCAN+rVV10": 1.2, "HSE06-D3(BJ)": 0.97, "rev-vdW-DF2": 0.85, "RPBE": 0.08}, {"member": "chlorinated α-Al₂O₃(0001), with 5.1 terminal Cl and 5.1 bridging OH per nm²", "note": "Its own record lists a doubt.", "r²SCAN+rVV10": 1.71, "HSE06-D3(BJ)": 1.64, "rev-vdW-DF2": 1.61, "RPBE": 3.17}, {"member": "hydroxylated monoclinic HfO₂(-111), with 2.3 terminal OH and 2.3 bridging OH per nm²", "note": "Its own record lists a doubt.", "r²SCAN+rVV10": 1.4, "HSE06-D3(BJ)": 1.4, "rev-vdW-DF2": 1.25, "RPBE": 0.84}, {"member": "hydroxylated monoclinic HfO₂(-111), with 2.3 terminal OH, 2.3 bridging OH and 2.3 H₂O per nm²", "note": "Its own record lists a doubt.", "r²SCAN+rVV10": 0.92, "HSE06-D3(BJ)": 0.99, "rev-vdW-DF2": 0.82, "RPBE": 0.48}, {"member": "hydroxylated monoclinic ZrO₂(-111), with 2.3 terminal OH, 2.3 bridging OH and 2.3 H₂O per nm²", "note": "Its own record lists a doubt.", "r²SCAN+rVV10": 1.36, "HSE06-D3(BJ)": 1.48, "rev-vdW-DF2": 1.25, "RPBE": 1.07}, {"member": "hydroxylated monoclinic ZrO₂(-111), with 4.5 bridging OH per nm²", "note": "No saddle was found.", "r²SCAN+rVV10": 1.56, "HSE06-D3(BJ)": 1.6, "rev-vdW-DF2": 1.41, "RPBE": 0.93}, {"member": "hydroxylated α-Al₂O₃(0001), with 5.1 terminal OH and 5.1 bridging OH per nm²", "note": "No saddle was found, and the barrier is unknown."}], "agreement": {"margin": 0.03, "all methods but CCSD(T) on a cluster and RPBE and ωB97M-V on a cluster": {"on_each_member's_sign": {"agree": 9, "disagree": 0}, "on_each_pair's_order": {"agree": 28, "disagree": 3, "too_close_to_tell": 5}}, "all methods": {"on_each_member's_sign": {"agree": 9, "disagree": 0}, "on_each_pair's_order": {"agree": 26, "disagree": 7, "too_close_to_tell": 3}}, "HSE06-D3(BJ) against r²SCAN+rVV10": {"on_each_member's_sign": {"agree": 9, "disagree": 0}, "on_each_pair's_order": {"agree": 29, "disagree": 2, "too_close_to_tell": 5}, "mean_difference": -0.02, "mean_absolute_difference_as_percent_of_the_mean_size": 5.6, "mean_absolute_difference_in_changes_between_members_as_percent_of_their_mean_size": 37.2}, "rev-vdW-DF2 against r²SCAN+rVV10": {"on_each_member's_sign": {"agree": 9, "disagree": 0}, "on_each_pair's_order": {"agree": 31, "disagree": 1, "too_close_to_tell": 4}, "mean_difference": -0.137, "mean_absolute_difference_as_percent_of_the_mean_size": 10.2, "mean_absolute_difference_in_changes_between_members_as_percent_of_their_mean_size": 26.0}, "RPBE against r²SCAN+rVV10": {"on_each_member's_sign": {"agree": 9, "disagree": 0}, "on_each_pair's_order": {"agree": 29, "disagree": 6, "too_close_to_tell": 1}, "mean_difference": -0.226, "mean_absolute_difference_as_percent_of_the_mean_size": 41.0, "mean_absolute_difference_in_changes_between_members_as_percent_of_their_mean_size": 220.3}, "CCSD(T) on a cluster against r²SCAN+rVV10": {"on_each_member's_sign": {"agree": 3, "disagree": 0}, "on_each_pair's_order": {"agree": 3, "disagree": 0}, "mean_difference": 0.0633, "mean_absolute_difference_as_percent_of_the_mean_size": 9.4, "mean_absolute_difference_in_changes_between_members_as_percent_of_their_mean_size": 38.8}, "ωB97M-V on a cluster against r²SCAN+rVV10": {"on_each_member's_sign": {"agree": 3, "disagree": 0}, "on_each_pair's_order": {"agree": 3, "disagree": 0}, "mean_difference": 0.0533, "mean_absolute_difference_as_percent_of_the_mean_size": 7.7, "mean_absolute_difference_in_changes_between_members_as_percent_of_their_mean_size": 35.8}}}, {"quantity": "the saddle's energy from the gas, in eV", "methods_and_checks": [{"for": ["Si(100)-(2×1), with one NH₂ and one H on each dimer, and every NH₂ on the same side of the row", "Si(100)-(2×1), with one OH and one H on each dimer, and every OH on the same side of the row"], "about": "Plane-wave PAW DFT on slabs in VASP 6.6.1, with no zero-point terms. A learned potential proposed the structures, r²SCAN+rVV10 converged them, and any other method is a single point on those. This sort of step missed our check against measurements. Against 4 measured apparent activation energies, of silanes with silica's OH and of water with Al–CH₃, with zero-point terms added, r²SCAN+rVV10 was off by 0.27 eV on average (31% of their mean size), and too low in 2. On the same structures the error was 0.26 eV (30%) in HSE06-D3(BJ), 0.28 eV (33%) in rev-vdW-DF2, 0.48 eV (56%) in RPBE. Of 5 differences over 0.3 eV between those cases, r²SCAN+rVV10 had the right sign in 3, and was off by 0.45 eV (55%) on average. One reference was measured in supercritical CO₂, and one is our slope through two measured rates. No barrier of a metal precursor, or on a nitride, was checked. As a rough test of energies, one molecule's ligand exchanges in r²SCAN+rVV10 released this share of a whole cycle's measured heat, which includes the film's condensation: 72% for Al₂O₃. These checks, and any counts of repeated searches, are from calculations in our DFT code, another code. On our DFT code's structures for 81 cases, VASP's barriers and energies differed from that code's by a mean 0.016 eV in r²SCAN+rVV10 (1.4% of their mean size), by 0.009 eV or less in HSE06-D3(BJ) and RPBE (under 1%), and by 0.031 eV in rev-vdW-DF2 (3%). In the 38 quickest of 64 cases that were repeated whole, r²SCAN+rVV10's values differed by a median 0.013 eV (1%). But three of those searches ended with another path or site, and had values up to fourfold, or 1.5 eV, apart. RPBE has no dispersion term, so can put a state that dispersion binds, as it does a large adsorbed molecule, far too high. The methods' agreement is therefore also counted without it. A value “on a cluster” is a hybrid's on the slab, corrected to the named method on a cluster that is cut from it, and so isn't independent of that hybrid's."}, {"for": ["Si(111), with one H on each top Si atom"], "about": "Plane-wave PAW DFT on slabs in VASP 6.6.1, with no zero-point terms. A learned potential proposed the structures, r²SCAN+rVV10 converged them, and any other method is a single point on those. This sort of step hasn't been checked against measurements. Where 17 of our saddles' energies from the gas were set against experiments, mostly for small molecules on silicon and metals, r²SCAN+rVV10 was off by 0.38 eV on average (70% of their mean size), and too low in 16. On the same structures the error was 0.30 eV (55%) in rev-vdW-DF2, 0.28 eV (51%) in RPBE. These checks, and any counts of repeated searches, are from calculations in our DFT code, another code. On our DFT code's structures for 81 cases, VASP's barriers and energies differed from that code's by a mean 0.016 eV in r²SCAN+rVV10 (1.4% of their mean size), by 0.009 eV or less in HSE06-D3(BJ) and RPBE (under 1%), and by 0.031 eV in rev-vdW-DF2 (3%). In the 38 quickest of 64 cases that were repeated whole, r²SCAN+rVV10's values differed by a median 0.013 eV (1%). But three of those searches ended with another path or site, and had values up to fourfold, or 1.5 eV, apart. RPBE has no dispersion term, so can put a state that dispersion binds, as it does a large adsorbed molecule, far too high. The methods' agreement is therefore also counted without it. A value “on a cluster” is a hybrid's on the slab, corrected to the named method on a cluster that is cut from it, and so isn't independent of that hybrid's."}, {"for": ["amorphous InGaZnO₄ with 6.9 OH per nm²", "chlorinated α-Al₂O₃(0001), with 5.1 terminal Cl and 5.1 bridging OH per nm²", "hydroxylated monoclinic HfO₂(-111), with 2.3 terminal OH and 2.3 bridging OH per nm²", "hydroxylated monoclinic HfO₂(-111), with 2.3 terminal OH, 2.3 bridging OH and 2.3 H₂O per nm²", "hydroxylated monoclinic ZrO₂(-111), with 2.3 terminal OH, 2.3 bridging OH and 2.3 H₂O per nm²", "hydroxylated monoclinic ZrO₂(-111), with 4.5 bridging OH per nm²", "hydroxylated α-Al₂O₃(0001), with 5.1 terminal OH and 5.1 bridging OH per nm²"], "about": "Plane-wave PAW DFT on slabs in VASP 6.6.1, with no zero-point terms. A learned potential proposed the structures, r²SCAN+rVV10 converged them, and any other method is a single point on those. This sort of step missed our check against measurements. Against 4 measured apparent activation energies, of silanes with silica's OH and of water with Al–CH₃, with zero-point terms added, r²SCAN+rVV10 was off by 0.27 eV on average (31% of their mean size), and too low in 2. On the same structures the error was 0.26 eV (30%) in HSE06-D3(BJ), 0.28 eV (33%) in rev-vdW-DF2, 0.48 eV (56%) in RPBE. Of 5 differences over 0.3 eV between those cases, r²SCAN+rVV10 had the right sign in 3, and was off by 0.45 eV (55%) on average. One reference was measured in supercritical CO₂, and one is our slope through two measured rates. No barrier of a metal precursor, or on a nitride, was checked. As a rough test of energies, one molecule's ligand exchanges in r²SCAN+rVV10 released this share of a whole cycle's measured heat, which includes the film's condensation: 72% for Al₂O₃. These checks, and any counts of repeated searches, are from calculations in our DFT code, another code. On our DFT code's structures for 81 cases, VASP's barriers and energies differed from that code's by a mean 0.016 eV in r²SCAN+rVV10 (1.4% of their mean size), by 0.009 eV or less in HSE06-D3(BJ) and RPBE (under 1%), and by 0.031 eV in rev-vdW-DF2 (3%). In the 38 quickest of 64 cases that were repeated whole, r²SCAN+rVV10's values differed by a median 0.013 eV (1%). But three of those searches ended with another path or site, and had values up to fourfold, or 1.5 eV, apart. RPBE has no dispersion term, so can put a state that dispersion binds, as it does a large adsorbed molecule, far too high. The methods' agreement is therefore also counted without it."}], "members": [{"member": "Si(100)-(2×1), with one NH₂ and one H on each dimer, and every NH₂ on the same side of the row", "note": "Its own record lists a doubt. Its saddle is very loose, or another motion's.", "r²SCAN+rVV10": -1.16, "CCSD(T) on a cluster": -1.21, "HSE06-D3(BJ)": -1.27, "rev-vdW-DF2": -1.1, "RPBE": -0.04, "ωB97M-V on a cluster": -1.24}, {"member": "Si(100)-(2×1), with one OH and one H on each dimer, and every OH on the same side of the row", "r²SCAN+rVV10": -1.07, "CCSD(T) on a cluster": -0.99, "HSE06-D3(BJ)": -1.08, "rev-vdW-DF2": -1.0, "RPBE": -0.03, "ωB97M-V on a cluster": -1.06}, {"member": "Si(111), with one H on each top Si atom", "r²SCAN+rVV10": 0.9, "CCSD(T) on a cluster": 1.1, "HSE06-D3(BJ)": 0.69, "rev-vdW-DF2": 0.81, "RPBE": 1.63, "ωB97M-V on a cluster": 1.08}, {"member": "amorphous InGaZnO₄ with 6.9 OH per nm²", "note": "Its own record lists a doubt. It lies at whichever site of one amorphous patch its own search chose, so a difference from another member can be that of their sites. Its saddle is very loose, or another motion's.", "r²SCAN+rVV10": -2.02, "HSE06-D3(BJ)": -2.07, "rev-vdW-DF2": -1.82, "RPBE": -1.08}, {"member": "chlorinated α-Al₂O₃(0001), with 5.1 terminal Cl and 5.1 bridging OH per nm²", "note": "Its own record lists a doubt.", "r²SCAN+rVV10": 0.97, "HSE06-D3(BJ)": 0.79, "rev-vdW-DF2": 0.95, "RPBE": 3.17}, {"member": "hydroxylated monoclinic HfO₂(-111), with 2.3 terminal OH and 2.3 bridging OH per nm²", "note": "Only a part of the step has a saddle."}, {"member": "hydroxylated monoclinic HfO₂(-111), with 2.3 terminal OH, 2.3 bridging OH and 2.3 H₂O per nm²", "note": "Its own record lists a doubt.", "r²SCAN+rVV10": -2.32, "HSE06-D3(BJ)": -2.38, "rev-vdW-DF2": -1.95, "RPBE": -0.48}, {"member": "hydroxylated monoclinic ZrO₂(-111), with 2.3 terminal OH, 2.3 bridging OH and 2.3 H₂O per nm²", "note": "Its own record lists a doubt.", "r²SCAN+rVV10": -2.37, "HSE06-D3(BJ)": -2.45, "rev-vdW-DF2": -2.01, "RPBE": -0.56}, {"member": "hydroxylated monoclinic ZrO₂(-111), with 4.5 bridging OH per nm²", "note": "The path rises with no saddle."}, {"member": "hydroxylated α-Al₂O₃(0001), with 5.1 terminal OH and 5.1 bridging OH per nm²", "note": "No saddle was found, and the barrier is unknown."}], "agreement": {"margin": 0.03, "all methods but CCSD(T) on a cluster and RPBE and ωB97M-V on a cluster": {"on_each_member's_sign": {"agree": 7, "disagree": 0}, "on_each_pair's_order": {"agree": 21, "disagree": 0}}, "all methods": {"on_each_member's_sign": {"agree": 6, "disagree": 0, "too_close_to_tell": 1}, "on_each_pair's_order": {"agree": 18, "disagree": 2, "too_close_to_tell": 1}}, "HSE06-D3(BJ) against r²SCAN+rVV10": {"on_each_member's_sign": {"agree": 7, "disagree": 0}, "on_each_pair's_order": {"agree": 21, "disagree": 0}, "mean_difference": -0.1, "mean_absolute_difference_as_percent_of_the_mean_size": 6.5, "mean_absolute_difference_in_changes_between_members_as_percent_of_their_mean_size": 5.2}, "rev-vdW-DF2 against r²SCAN+rVV10": {"on_each_member's_sign": {"agree": 7, "disagree": 0}, "on_each_pair's_order": {"agree": 21, "disagree": 0}, "mean_difference": 0.136, "mean_absolute_difference_as_percent_of_the_mean_size": 10.8, "mean_absolute_difference_in_changes_between_members_as_percent_of_their_mean_size": 13.1}, "RPBE against r²SCAN+rVV10": {"on_each_member's_sign": {"agree": 6, "disagree": 0, "too_close_to_tell": 1}, "on_each_pair's_order": {"agree": 18, "disagree": 2, "too_close_to_tell": 1}, "mean_difference": 1.38, "mean_absolute_difference_as_percent_of_the_mean_size": 89.5, "mean_absolute_difference_in_changes_between_members_as_percent_of_their_mean_size": 40.1}, "CCSD(T) on a cluster against r²SCAN+rVV10": {"on_each_member's_sign": {"agree": 3, "disagree": 0}, "on_each_pair's_order": {"agree": 3, "disagree": 0}, "mean_difference": 0.0767, "mean_absolute_difference_as_percent_of_the_mean_size": 10.5, "mean_absolute_difference_in_changes_between_members_as_percent_of_their_mean_size": 12.1}, "ωB97M-V on a cluster against r²SCAN+rVV10": {"on_each_member's_sign": {"agree": 3, "disagree": 0}, "on_each_pair's_order": {"agree": 3, "disagree": 0}, "mean_difference": 0.0367, "mean_absolute_difference_as_percent_of_the_mean_size": 8.6, "mean_absolute_difference_in_changes_between_members_as_percent_of_their_mean_size": 12.6}}}, {"quantity": "the adsorption energy, in eV", "methods_and_checks": [{"for": ["Si(100)-(2×1), with one NH₂ and one H on each dimer, and every NH₂ on the same side of the row", "Si(100)-(2×1), with one OH and one H on each dimer, and every OH on the same side of the row"], "about": "Plane-wave PAW DFT on slabs in VASP 6.6.1, with no zero-point terms. A learned potential proposed the structures, r²SCAN+rVV10 converged them, and any other method is a single point on those. This sort of step missed our check against measurements. Against 4 measured apparent activation energies, of silanes with silica's OH and of water with Al–CH₃, with zero-point terms added, r²SCAN+rVV10 was off by 0.27 eV on average (31% of their mean size), and too low in 2. On the same structures the error was 0.26 eV (30%) in HSE06-D3(BJ), 0.28 eV (33%) in rev-vdW-DF2, 0.48 eV (56%) in RPBE. Of 5 differences over 0.3 eV between those cases, r²SCAN+rVV10 had the right sign in 3, and was off by 0.45 eV (55%) on average. One reference was measured in supercritical CO₂, and one is our slope through two measured rates. No barrier of a metal precursor, or on a nitride, was checked. As a rough test of energies, one molecule's ligand exchanges in r²SCAN+rVV10 released this share of a whole cycle's measured heat, which includes the film's condensation: 72% for Al₂O₃. These checks, and any counts of repeated searches, are from calculations in our DFT code, another code. On our DFT code's structures for 81 cases, VASP's barriers and energies differed from that code's by a mean 0.016 eV in r²SCAN+rVV10 (1.4% of their mean size), by 0.009 eV or less in HSE06-D3(BJ) and RPBE (under 1%), and by 0.031 eV in rev-vdW-DF2 (3%). In the 38 quickest of 64 cases that were repeated whole, r²SCAN+rVV10's values differed by a median 0.013 eV (1%). But three of those searches ended with another path or site, and had values up to fourfold, or 1.5 eV, apart. RPBE has no dispersion term, so can put a state that dispersion binds, as it does a large adsorbed molecule, far too high. The methods' agreement is therefore also counted without it. A value “on a cluster” is a hybrid's on the slab, corrected to the named method on a cluster that is cut from it, and so isn't independent of that hybrid's."}, {"for": ["Si(111), with one H on each top Si atom"], "about": "Plane-wave PAW DFT on slabs in VASP 6.6.1, with no zero-point terms. A learned potential proposed the structures, r²SCAN+rVV10 converged them, and any other method is a single point on those. This sort of step hasn't been checked against measurements. Where 17 of our saddles' energies from the gas were set against experiments, mostly for small molecules on silicon and metals, r²SCAN+rVV10 was off by 0.38 eV on average (70% of their mean size), and too low in 16. On the same structures the error was 0.30 eV (55%) in rev-vdW-DF2, 0.28 eV (51%) in RPBE. These checks, and any counts of repeated searches, are from calculations in our DFT code, another code. On our DFT code's structures for 81 cases, VASP's barriers and energies differed from that code's by a mean 0.016 eV in r²SCAN+rVV10 (1.4% of their mean size), by 0.009 eV or less in HSE06-D3(BJ) and RPBE (under 1%), and by 0.031 eV in rev-vdW-DF2 (3%). In the 38 quickest of 64 cases that were repeated whole, r²SCAN+rVV10's values differed by a median 0.013 eV (1%). But three of those searches ended with another path or site, and had values up to fourfold, or 1.5 eV, apart. RPBE has no dispersion term, so can put a state that dispersion binds, as it does a large adsorbed molecule, far too high. The methods' agreement is therefore also counted without it. A value “on a cluster” is a hybrid's on the slab, corrected to the named method on a cluster that is cut from it, and so isn't independent of that hybrid's."}, {"for": ["amorphous InGaZnO₄ with 6.9 OH per nm²", "chlorinated α-Al₂O₃(0001), with 5.1 terminal Cl and 5.1 bridging OH per nm²", "hydroxylated monoclinic HfO₂(-111), with 2.3 terminal OH and 2.3 bridging OH per nm²", "hydroxylated monoclinic HfO₂(-111), with 2.3 terminal OH, 2.3 bridging OH and 2.3 H₂O per nm²", "hydroxylated monoclinic ZrO₂(-111), with 2.3 terminal OH, 2.3 bridging OH and 2.3 H₂O per nm²", "hydroxylated monoclinic ZrO₂(-111), with 4.5 bridging OH per nm²", "hydroxylated α-Al₂O₃(0001), with 5.1 terminal OH and 5.1 bridging OH per nm²"], "about": "Plane-wave PAW DFT on slabs in VASP 6.6.1, with no zero-point terms. A learned potential proposed the structures, r²SCAN+rVV10 converged them, and any other method is a single point on those. This sort of step missed our check against measurements. Against 4 measured apparent activation energies, of silanes with silica's OH and of water with Al–CH₃, with zero-point terms added, r²SCAN+rVV10 was off by 0.27 eV on average (31% of their mean size), and too low in 2. On the same structures the error was 0.26 eV (30%) in HSE06-D3(BJ), 0.28 eV (33%) in rev-vdW-DF2, 0.48 eV (56%) in RPBE. Of 5 differences over 0.3 eV between those cases, r²SCAN+rVV10 had the right sign in 3, and was off by 0.45 eV (55%) on average. One reference was measured in supercritical CO₂, and one is our slope through two measured rates. No barrier of a metal precursor, or on a nitride, was checked. As a rough test of energies, one molecule's ligand exchanges in r²SCAN+rVV10 released this share of a whole cycle's measured heat, which includes the film's condensation: 72% for Al₂O₃. These checks, and any counts of repeated searches, are from calculations in our DFT code, another code. On our DFT code's structures for 81 cases, VASP's barriers and energies differed from that code's by a mean 0.016 eV in r²SCAN+rVV10 (1.4% of their mean size), by 0.009 eV or less in HSE06-D3(BJ) and RPBE (under 1%), and by 0.031 eV in rev-vdW-DF2 (3%). In the 38 quickest of 64 cases that were repeated whole, r²SCAN+rVV10's values differed by a median 0.013 eV (1%). But three of those searches ended with another path or site, and had values up to fourfold, or 1.5 eV, apart. RPBE has no dispersion term, so can put a state that dispersion binds, as it does a large adsorbed molecule, far too high. The methods' agreement is therefore also counted without it."}], "members": [{"member": "Si(100)-(2×1), with one NH₂ and one H on each dimer, and every NH₂ on the same side of the row", "note": "Its own record lists a doubt.", "r²SCAN+rVV10": -2.12, "CCSD(T) on a cluster": -2.14, "HSE06-D3(BJ)": -2.21, "rev-vdW-DF2": -2.0, "RPBE": -1.1, "ωB97M-V on a cluster": -2.15}, {"member": "Si(100)-(2×1), with one OH and one H on each dimer, and every OH on the same side of the row", "r²SCAN+rVV10": -2.03, "CCSD(T) on a cluster": -2.05, "HSE06-D3(BJ)": -2.06, "rev-vdW-DF2": -1.91, "RPBE": -0.79, "ωB97M-V on a cluster": -2.08}, {"member": "Si(111), with one H on each top Si atom", "r²SCAN+rVV10": -0.64, "CCSD(T) on a cluster": -0.7, "HSE06-D3(BJ)": -0.81, "rev-vdW-DF2": -0.65, "RPBE": 0.02, "ωB97M-V on a cluster": -0.72}, {"member": "amorphous InGaZnO₄ with 6.9 OH per nm²", "note": "Its own record lists a doubt. In its adsorbed state a bond of the surface's own has already changed. It lies at whichever site of one amorphous patch its own search chose, so a difference from another member can be that of their sites.", "r²SCAN+rVV10": -3.02, "HSE06-D3(BJ)": -2.89, "rev-vdW-DF2": -2.57, "RPBE": -1.16}, {"member": "chlorinated α-Al₂O₃(0001), with 5.1 terminal Cl and 5.1 bridging OH per nm²", "note": "Its own record lists a doubt.", "r²SCAN+rVV10": -0.75, "HSE06-D3(BJ)": -0.86, "rev-vdW-DF2": -0.66, "RPBE": 0.65}, {"member": "hydroxylated monoclinic HfO₂(-111), with 2.3 terminal OH and 2.3 bridging OH per nm²", "note": "Its own record lists a doubt.", "r²SCAN+rVV10": -3.48, "HSE06-D3(BJ)": -3.63, "rev-vdW-DF2": -3.04, "RPBE": -1.67}, {"member": "hydroxylated monoclinic HfO₂(-111), with 2.3 terminal OH, 2.3 bridging OH and 2.3 H₂O per nm²", "note": "Its own record lists a doubt. In its adsorbed state a bond of the surface's own has already changed.", "r²SCAN+rVV10": -3.04, "HSE06-D3(BJ)": -3.19, "rev-vdW-DF2": -2.6, "RPBE": -0.96}, {"member": "hydroxylated monoclinic ZrO₂(-111), with 2.3 terminal OH, 2.3 bridging OH and 2.3 H₂O per nm²", "note": "Its own record lists a doubt. In its adsorbed state a bond of the surface's own has already changed.", "r²SCAN+rVV10": -3.46, "HSE06-D3(BJ)": -3.7, "rev-vdW-DF2": -3.04, "RPBE": -1.63}, {"member": "hydroxylated monoclinic ZrO₂(-111), with 4.5 bridging OH per nm²", "note": "In its adsorbed state a bond of the surface's own has already changed.", "r²SCAN+rVV10": -3.72, "HSE06-D3(BJ)": -4.04, "rev-vdW-DF2": -3.32, "RPBE": -2.04}, {"member": "hydroxylated α-Al₂O₃(0001), with 5.1 terminal OH and 5.1 bridging OH per nm²", "note": "Its own record lists a doubt. In its adsorbed state a bond of the surface's own has already changed.", "r²SCAN+rVV10": -2.71, "HSE06-D3(BJ)": -2.74, "rev-vdW-DF2": -2.55, "RPBE": -0.43}], "agreement": {"margin": 0.03, "all methods but CCSD(T) on a cluster and RPBE and ωB97M-V on a cluster": {"on_each_member's_sign": {"agree": 10, "disagree": 0}, "on_each_pair's_order": {"agree": 41, "disagree": 0, "too_close_to_tell": 4}}, "all methods": {"on_each_member's_sign": {"agree": 8, "disagree": 1, "too_close_to_tell": 1}, "on_each_pair's_order": {"agree": 38, "disagree": 6, "too_close_to_tell": 1}}, "HSE06-D3(BJ) against r²SCAN+rVV10": {"on_each_member's_sign": {"agree": 10, "disagree": 0}, "on_each_pair's_order": {"agree": 43, "disagree": 0, "too_close_to_tell": 2}, "mean_difference": -0.116, "mean_absolute_difference_as_percent_of_the_mean_size": 5.7, "mean_absolute_difference_in_changes_between_members_as_percent_of_their_mean_size": 11.3}, "rev-vdW-DF2 against r²SCAN+rVV10": {"on_each_member's_sign": {"agree": 10, "disagree": 0}, "on_each_pair's_order": {"agree": 41, "disagree": 0, "too_close_to_tell": 4}, "mean_difference": 0.263, "mean_absolute_difference_as_percent_of_the_mean_size": 10.6, "mean_absolute_difference_in_changes_between_members_as_percent_of_their_mean_size": 16.4}, "RPBE against r²SCAN+rVV10": {"on_each_member's_sign": {"agree": 8, "disagree": 1, "too_close_to_tell": 1}, "on_each_pair's_order": {"agree": 39, "disagree": 4, "too_close_to_tell": 2}, "mean_difference": 1.59, "mean_absolute_difference_as_percent_of_the_mean_size": 63.5, "mean_absolute_difference_in_changes_between_members_as_percent_of_their_mean_size": 46.5}, "CCSD(T) on a cluster against r²SCAN+rVV10": {"on_each_member's_sign": {"agree": 3, "disagree": 0}, "on_each_pair's_order": {"agree": 3, "disagree": 0}, "mean_difference": -0.0333, "mean_absolute_difference_as_percent_of_the_mean_size": 2.1, "mean_absolute_difference_in_changes_between_members_as_percent_of_their_mean_size": 2.7}, "ωB97M-V on a cluster against r²SCAN+rVV10": {"on_each_member's_sign": {"agree": 3, "disagree": 0}, "on_each_pair's_order": {"agree": 3, "disagree": 0}, "mean_difference": -0.0533, "mean_absolute_difference_as_percent_of_the_mean_size": 3.3, "mean_absolute_difference_in_changes_between_members_as_percent_of_their_mean_size": 3.4}}}, {"quantity": "the reaction energy, in eV", "methods_and_checks": [{"for": ["Si(100)-(2×1), with one NH₂ and one H on each dimer, and every NH₂ on the same side of the row", "Si(100)-(2×1), with one OH and one H on each dimer, and every OH on the same side of the row"], "about": "Plane-wave PAW DFT on slabs in VASP 6.6.1, with no zero-point terms. A learned potential proposed the structures, r²SCAN+rVV10 converged them, and any other method is a single point on those. This sort of step missed our check against measurements. Against 4 measured apparent activation energies, of silanes with silica's OH and of water with Al–CH₃, with zero-point terms added, r²SCAN+rVV10 was off by 0.27 eV on average (31% of their mean size), and too low in 2. On the same structures the error was 0.26 eV (30%) in HSE06-D3(BJ), 0.28 eV (33%) in rev-vdW-DF2, 0.48 eV (56%) in RPBE. Of 5 differences over 0.3 eV between those cases, r²SCAN+rVV10 had the right sign in 3, and was off by 0.45 eV (55%) on average. One reference was measured in supercritical CO₂, and one is our slope through two measured rates. No barrier of a metal precursor, or on a nitride, was checked. As a rough test of energies, one molecule's ligand exchanges in r²SCAN+rVV10 released this share of a whole cycle's measured heat, which includes the film's condensation: 72% for Al₂O₃. These checks, and any counts of repeated searches, are from calculations in our DFT code, another code. On our DFT code's structures for 81 cases, VASP's barriers and energies differed from that code's by a mean 0.016 eV in r²SCAN+rVV10 (1.4% of their mean size), by 0.009 eV or less in HSE06-D3(BJ) and RPBE (under 1%), and by 0.031 eV in rev-vdW-DF2 (3%). In the 38 quickest of 64 cases that were repeated whole, r²SCAN+rVV10's values differed by a median 0.013 eV (1%). But three of those searches ended with another path or site, and had values up to fourfold, or 1.5 eV, apart. RPBE has no dispersion term, so can put a state that dispersion binds, as it does a large adsorbed molecule, far too high. The methods' agreement is therefore also counted without it. A value “on a cluster” is a hybrid's on the slab, corrected to the named method on a cluster that is cut from it, and so isn't independent of that hybrid's."}, {"for": ["Si(111), with one H on each top Si atom"], "about": "Plane-wave PAW DFT on slabs in VASP 6.6.1, with no zero-point terms. A learned potential proposed the structures, r²SCAN+rVV10 converged them, and any other method is a single point on those. This sort of step hasn't been checked against measurements. Where 17 of our saddles' energies from the gas were set against experiments, mostly for small molecules on silicon and metals, r²SCAN+rVV10 was off by 0.38 eV on average (70% of their mean size), and too low in 16. On the same structures the error was 0.30 eV (55%) in rev-vdW-DF2, 0.28 eV (51%) in RPBE. These checks, and any counts of repeated searches, are from calculations in our DFT code, another code. On our DFT code's structures for 81 cases, VASP's barriers and energies differed from that code's by a mean 0.016 eV in r²SCAN+rVV10 (1.4% of their mean size), by 0.009 eV or less in HSE06-D3(BJ) and RPBE (under 1%), and by 0.031 eV in rev-vdW-DF2 (3%). In the 38 quickest of 64 cases that were repeated whole, r²SCAN+rVV10's values differed by a median 0.013 eV (1%). But three of those searches ended with another path or site, and had values up to fourfold, or 1.5 eV, apart. RPBE has no dispersion term, so can put a state that dispersion binds, as it does a large adsorbed molecule, far too high. The methods' agreement is therefore also counted without it. A value “on a cluster” is a hybrid's on the slab, corrected to the named method on a cluster that is cut from it, and so isn't independent of that hybrid's."}, {"for": ["amorphous InGaZnO₄ with 6.9 OH per nm²", "chlorinated α-Al₂O₃(0001), with 5.1 terminal Cl and 5.1 bridging OH per nm²", "hydroxylated monoclinic HfO₂(-111), with 2.3 terminal OH and 2.3 bridging OH per nm²", "hydroxylated monoclinic HfO₂(-111), with 2.3 terminal OH, 2.3 bridging OH and 2.3 H₂O per nm²", "hydroxylated monoclinic ZrO₂(-111), with 2.3 terminal OH, 2.3 bridging OH and 2.3 H₂O per nm²", "hydroxylated monoclinic ZrO₂(-111), with 4.5 bridging OH per nm²", "hydroxylated α-Al₂O₃(0001), with 5.1 terminal OH and 5.1 bridging OH per nm²"], "about": "Plane-wave PAW DFT on slabs in VASP 6.6.1, with no zero-point terms. A learned potential proposed the structures, r²SCAN+rVV10 converged them, and any other method is a single point on those. This sort of step missed our check against measurements. Against 4 measured apparent activation energies, of silanes with silica's OH and of water with Al–CH₃, with zero-point terms added, r²SCAN+rVV10 was off by 0.27 eV on average (31% of their mean size), and too low in 2. On the same structures the error was 0.26 eV (30%) in HSE06-D3(BJ), 0.28 eV (33%) in rev-vdW-DF2, 0.48 eV (56%) in RPBE. Of 5 differences over 0.3 eV between those cases, r²SCAN+rVV10 had the right sign in 3, and was off by 0.45 eV (55%) on average. One reference was measured in supercritical CO₂, and one is our slope through two measured rates. No barrier of a metal precursor, or on a nitride, was checked. As a rough test of energies, one molecule's ligand exchanges in r²SCAN+rVV10 released this share of a whole cycle's measured heat, which includes the film's condensation: 72% for Al₂O₃. These checks, and any counts of repeated searches, are from calculations in our DFT code, another code. On our DFT code's structures for 81 cases, VASP's barriers and energies differed from that code's by a mean 0.016 eV in r²SCAN+rVV10 (1.4% of their mean size), by 0.009 eV or less in HSE06-D3(BJ) and RPBE (under 1%), and by 0.031 eV in rev-vdW-DF2 (3%). In the 38 quickest of 64 cases that were repeated whole, r²SCAN+rVV10's values differed by a median 0.013 eV (1%). But three of those searches ended with another path or site, and had values up to fourfold, or 1.5 eV, apart. RPBE has no dispersion term, so can put a state that dispersion binds, as it does a large adsorbed molecule, far too high. The methods' agreement is therefore also counted without it."}], "members": [{"member": "Si(100)-(2×1), with one NH₂ and one H on each dimer, and every NH₂ on the same side of the row", "note": "Its own record lists a doubt.", "r²SCAN+rVV10": -0.84, "HSE06-D3(BJ)": -0.94, "rev-vdW-DF2": -0.79, "RPBE": -0.25}, {"member": "Si(100)-(2×1), with one OH and one H on each dimer, and every OH on the same side of the row", "r²SCAN+rVV10": -1.1, "CCSD(T) on a cluster": -1.24, "HSE06-D3(BJ)": -1.14, "rev-vdW-DF2": -1.03, "RPBE": -0.45, "ωB97M-V on a cluster": -1.21}, {"member": "Si(111), with one H on each top Si atom", "r²SCAN+rVV10": 0.99, "CCSD(T) on a cluster": 0.87, "HSE06-D3(BJ)": 0.7, "rev-vdW-DF2": 0.83, "RPBE": 1.17, "ωB97M-V on a cluster": 0.9}, {"member": "amorphous InGaZnO₄ with 6.9 OH per nm²", "note": "Its own record lists a doubt. It lies at whichever site of one amorphous patch its own search chose, so a difference from another member can be that of their sites.", "r²SCAN+rVV10": -1.82, "HSE06-D3(BJ)": -1.92, "rev-vdW-DF2": -1.72, "RPBE": -1.41}, {"member": "chlorinated α-Al₂O₃(0001), with 5.1 terminal Cl and 5.1 bridging OH per nm²", "note": "Its own record lists a doubt.", "r²SCAN+rVV10": -0.18, "HSE06-D3(BJ)": -0.35, "rev-vdW-DF2": -0.23, "RPBE": 1.38}, {"member": "hydroxylated monoclinic HfO₂(-111), with 2.3 terminal OH and 2.3 bridging OH per nm²", "note": "Its own record lists a doubt.", "r²SCAN+rVV10": -2.2, "HSE06-D3(BJ)": -2.31, "rev-vdW-DF2": -1.96, "RPBE": -1.29}, {"member": "hydroxylated monoclinic HfO₂(-111), with 2.3 terminal OH, 2.3 bridging OH and 2.3 H₂O per nm²", "note": "Its own record lists a doubt.", "r²SCAN+rVV10": -2.11, "HSE06-D3(BJ)": -2.2, "rev-vdW-DF2": -1.78, "RPBE": -0.87}, {"member": "hydroxylated monoclinic ZrO₂(-111), with 2.3 terminal OH, 2.3 bridging OH and 2.3 H₂O per nm²", "note": "Its own record lists a doubt.", "r²SCAN+rVV10": -2.18, "HSE06-D3(BJ)": -2.31, "rev-vdW-DF2": -1.95, "RPBE": -1.21}, {"member": "hydroxylated monoclinic ZrO₂(-111), with 4.5 bridging OH per nm²", "r²SCAN+rVV10": -2.16, "HSE06-D3(BJ)": -2.44, "rev-vdW-DF2": -1.91, "RPBE": -1.11}, {"member": "hydroxylated α-Al₂O₃(0001), with 5.1 terminal OH and 5.1 bridging OH per nm²", "note": "Its own record lists a doubt. In RPBE another of its products lies lower.", "r²SCAN+rVV10": -2.12, "HSE06-D3(BJ)": -2.15, "rev-vdW-DF2": -1.99, "RPBE": -0.44}], "agreement": {"margin": 0.03, "all methods but RPBE and CCSD(T) on a cluster and ωB97M-V on a cluster": {"on_each_member's_sign": {"agree": 10, "disagree": 0}, "on_each_pair's_order": {"agree": 38, "disagree": 5, "too_close_to_tell": 2}}, "all methods": {"on_each_member's_sign": {"agree": 9, "disagree": 1}, "on_each_pair's_order": {"agree": 31, "disagree": 11, "too_close_to_tell": 3}}, "HSE06-D3(BJ) against r²SCAN+rVV10": {"on_each_member's_sign": {"agree": 10, "disagree": 0}, "on_each_pair's_order": {"agree": 41, "disagree": 1, "too_close_to_tell": 3}, "mean_difference": -0.134, "mean_absolute_difference_as_percent_of_the_mean_size": 8.5, "mean_absolute_difference_in_changes_between_members_as_percent_of_their_mean_size": 8.6}, "rev-vdW-DF2 against r²SCAN+rVV10": {"on_each_member's_sign": {"agree": 10, "disagree": 0}, "on_each_pair's_order": {"agree": 39, "disagree": 2, "too_close_to_tell": 4}, "mean_difference": 0.119, "mean_absolute_difference_as_percent_of_the_mean_size": 10.3, "mean_absolute_difference_in_changes_between_members_as_percent_of_their_mean_size": 15.1}, "RPBE against r²SCAN+rVV10": {"on_each_member's_sign": {"agree": 9, "disagree": 1}, "on_each_pair's_order": {"agree": 35, "disagree": 6, "too_close_to_tell": 4}, "mean_difference": 0.924, "mean_absolute_difference_as_percent_of_the_mean_size": 58.9, "mean_absolute_difference_in_changes_between_members_as_percent_of_their_mean_size": 49.5}, "CCSD(T) on a cluster against r²SCAN+rVV10": {"on_each_member's_sign": {"agree": 2, "disagree": 0}, "on_each_pair's_order": {"agree": 1, "disagree": 0}, "mean_difference": -0.13, "mean_absolute_difference_as_percent_of_the_mean_size": 12.4, "mean_absolute_difference_in_changes_between_members_as_percent_of_their_mean_size": 1.0}, "ωB97M-V on a cluster against r²SCAN+rVV10": {"on_each_member's_sign": {"agree": 2, "disagree": 0}, "on_each_pair's_order": {"agree": 1, "disagree": 0}, "mean_difference": -0.1, "mean_absolute_difference_as_percent_of_the_mean_size": 9.6, "mean_absolute_difference_in_changes_between_members_as_percent_of_their_mean_size": 1.0}}}]}